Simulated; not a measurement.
{"formula": "SrSn(PO4)2", "space_group": "C2/c", "property": "quasiparticle band gap", "method": {"name": "G₀W₀ from r²SCAN, without phonons or spin–orbit coupling, but for the values that name the coupling", "program": "dft", "known_error": "In our tests on 11 crystals to which it gave over 7 eV, G₀W₀ from r²SCAN missed the measured band gap by 0.45 eV on average and by up to 0.9, and was too wide in all five oxides and too narrow in three of four fluorides."}, "notes": ["For the gap with spin–orbit coupling, each band edge is moved as the coupling moves it in r²SCAN.", "Excitons absorb light below this gap: by some tens of meV in a covalent semiconductor, by up to several tenths of an eV in an oxide, and by 1 to 4 eV where molecular ions or separate groups, such as NO₂⁻ or VO₄³⁻, hold them.", "The DFT code gives the quasiparticle levels, and our own scripts extrapolate them in plane waves and k-points and interpolate them onto a denser mesh of k-points.", "Coordinates of k are in the reciprocal axes of the conventional cell."], "values": {"band_gap_eV": 7.27, "gap_type": "indirect", "valence_top_at": "zone-boundary point k = (1, 0, 0)", "conduction_bottom_at": "Γ", "least_direct_gap_eV": 7.47, "least_direct_gap_at": "Γ", "numerical_error_eV": 0.07, "quasiparticle_weight_at_valence_top": 0.8, "quasiparticle_weight_at_conduction_bottom": 0.85, "gap_between_the_same_states_in_r²SCAN_eV": 4.68, "gap_between_the_same_states_with_bare_exchange_eV": 14.7, "band_gap_with_spin_orbit_eV": 7.27, "least_direct_gap_with_spin_orbit_eV": 7.47}, "measured": ["Measured on SrSn(PO4)2 (phase not stated): optical gap 3.76 eV (UV absorption edge, UV-Vis absorption)."], "structure": {"cell": {"a": 16.746, "b": 5.24, "c": 8.133, "beta": 115.98}, "sites": [["Sr", "4e", 0, 0.6796, 0.25], ["Sn", "4c", 0.25, 0.25, 0], ["P", "8f", 0.1416, 0.2383, 0.258], ["O", "8f", 0.0513, 0.2801, 0.1012], ["O", "8f", 0.1416, 0.0197, 0.8544], ["O", "8f", 0.1584, 0.459, 0.3983], ["O", "8f", 0.2209, 0.2297, 0.2127]], "relaxed_in": "r²SCAN", "starting_structure": "a measured one from the Crystallography Open Database"}, "ground_state": {"method": "r²SCAN", "program": "dft", "energy_above_hull_meV_per_atom": 0, "band_gap_eV": 4.68, "band_gap_with_spin_orbit_eV": 4.68, "magnetic_order": "none"}, "notes_on_the_results": {"notes": ["On 30 k-points, with the screening and the empty bands cut off at 100 eV, G₀W₀'s gap is an unconverged 6.95 eV. Extrapolating the mesh, from 12 and 30 points, changes that by −0.02 eV. Extrapolating the basis, by runs with harder PAW files and cutoffs of up to 260 eV on a coarser mesh, and by a remainder that is fitted to higher cutoffs in small cells, changes it by +0.34 eV. The numerical error is about ±0.07 eV, mostly from the basis.", "Spin–orbit coupling changes r²SCAN's gap by under 0.02 eV."]}, "run_times": {"this_property": ["G₀W₀@r²SCAN quasiparticle energies with their ground state, 2 runs (24 atoms): 22 s (12 k-points, 810 bands, 100 eV screening cutoff) and 32 s (4 k-points, 1,634 bands, 165 eV screening cutoff) on 16 vCPUs (AMD EPYC).", "G₀W₀@r²SCAN quasiparticle energies with their ground state, 2 runs (24 atoms): 35 s (30 k-points, 810 bands, 100 eV screening cutoff) and 57 s (4 k-points, 3,144 bands, 260 eV screening cutoff) on 60 vCPUs (Intel Xeon).", "G₀W₀@r²SCAN quasiparticle energies with their ground state, 2 runs (24 atoms, 4 k-points): 24 s (810 bands, 100 eV screening cutoff) and 63 s (874 bands, 105 eV screening cutoff) on 4 vCPUs (AMD EPYC).", "r²SCAN single point with band energies (24 atoms, 36 k-points, bands at 12 k-points): 16 s on 4 vCPUs (AMD EPYC).", "r²SCAN+SOC single point with band energies (24 atoms, 36 k-points, with a search for the band edges over many further k-points): 22 s on 16 vCPUs (AMD EPYC).", "Together these used 2.0 vCPU-hours."]}}